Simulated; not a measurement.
{"formula": "KBr·H2O", "space_group": "Pmma", "property": "electric field gradients and quadrupole couplings", "method": {"name": "r²SCAN+rVV10", "program": "dft", "known_error": "In our tests on 74 crystals, 83 quadrupole couplings of various elements lay typically 10% from the measured ones, and within 25% four times in five, though small ones can be far off."}, "notes": ["The gradients are for atoms at rest. Vzz is the tensor's principal value of largest size. A coupling is the size of eQVzz/h, for the isotope's tabulated quadrupole moment Q (Stone, IAEA, INDC(NDS)-0833, 2021).", "Our tests had no ²H. Where water or a CH₃, NH₃ or NH₄ group turns, a measured coupling is an average, and can be far smaller.", "The remaining notes are on the crystal's structure and ground state.", "The gap in r²SCAN+rVV10 is typically 20 to 30% too narrow, by our tests."], "caution": "Some of these results are doubtful; see the notes after them.", "structure": {"cell": {"a": 8.012, "b": 4.582, "c": 5.496}, "sites": [["K", "2a", 0, 0, 0], ["O", "2e", 0.25, 0, 0.3363], ["H", "4k", 0.25, 0.1668, 0.4465], ["Br", "2f", 0.25, 0.5, 0.7737]], "relaxed_in": "r²SCAN+rVV10", "starting_structure": "a calculated one, made by putting other elements into a structure from the Materials Project or the Crystallography Open Database and relaxing it with the learned potential PET-OMat"}, "values": {"sites": {"K": {"Vzz_1e21_V_per_m2": -2.14, "asymmetry": 0.22, "isotope": "39K", "quadrupole_coupling_size_MHz": 3.13, "highest_NQR_line_MHz": 1.57}, "O": {"Vzz_1e21_V_per_m2": -14.2, "asymmetry": 0.82, "isotope": "17O", "quadrupole_coupling_size_MHz": 8.8, "highest_NQR_line_MHz": 2.4}, "H": {"Vzz_1e21_V_per_m2": 3.8, "asymmetry": 0.12, "isotope": "2H", "quadrupole_coupling_size_MHz": 0.263, "highest_NQR_line_MHz": 0.205}, "Br": {"Vzz_1e21_V_per_m2": -3.11, "asymmetry": 0.12, "Vzz_axis": "along a", "isotope": "79Br", "quadrupole_coupling_size_MHz": 23.2, "highest_NQR_line_MHz": 11.6}}}, "ground_state": {"method": "r²SCAN+rVV10", "program": "dft", "energy_above_hull_meV_per_atom": 30, "magnetic_order": "none"}, "notes_on_the_results": {"notes": ["By Löwdin's projections, Br's p orbital along the axis of Vzz holds 1.94 electrons, and the two across it 1.89 each on average. These counts move charge from anions to cations, so they compare only between sites with like neighbours, and to about 0.03 electron. In our tests an imbalance of under 0.2 electron followed the gradient poorly.", "Where the asymmetry is near 1, Vzz's sign and axis say little."]}, "run_times": {"this_property": ["r²SCAN+rVV10 single point with electric field gradients (10 atoms, 180 k-points): 8 s on 4 vCPUs (Intel Xeon).", "r²SCAN+rVV10 single point (10 atoms, 180 k-points): 11 s on 4 vCPUs (Intel Xeon).", "Together these used 76 vCPU-seconds."]}}